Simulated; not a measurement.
{"formula": "Th6C3N2H", "space_group": "C2/m", "property": "relaxed structure and formation energy", "method": {"name": "r²SCAN", "program": "our DFT code", "known_error": "On compounds other than oxides and halides in our tests, it missed measured formation enthalpies by 0.06 eV per atom and volumes by 1.6% on average. Its competing phases and elements may have used any of our builds. Put on one zero, their energies agreed within 0.13 meV per atom in nine of ten, but about one magnetic run in fifty ended in another state."}, "notes": ["A learned potential took the relaxation's first steps, and DFT finished it. No distortion of lower symmetry was looked for, except any that an order of spins or orbitals brings, so the crystal may be unstable against one.", "The values with spin–orbit coupling rest on a further run, with no atom moved. All the others leave it out. In our tests on ThN and ThTe, the coupling raised the formation energy by 0.01 eV per atom in our DFT code, but by 0.06 and 0.03 in VASP.", "The hull is built from a list of measured and predicted phases of these elements, in the same method. Most of those were relaxed by a learned potential and then loosely by DFT, which in a few left the potential's cell as it was.", "In our tests the cohesive energies of Th to Cm missed by up to 1 eV per atom.", "The states at the Fermi level are averaged over about 0.1 eV.", "A label such as Th1 counts that element's sites, in the structure's order.", "The formation energy is relative to fcc Th, graphite, N₂ molecules and H₂ molecules.", "Our list of phases has no other structure of this formula, so none was compared.", "Thorium has no stable isotope, so this crystal is radioactive."], "structure": {"cell": {"a": 6.478, "b": 11.215, "c": 6.407, "beta": 109.77}, "sites": [["Th", "4i", 0.2397, 0, 0.7567], ["Th", "8j", 0.2443, 0.1728, 0.2486], ["C", "2a", 0, 0, 0], ["C", "4g", 0, 0.3299, 0], ["N", "4h", 0, 0.165, 0.5], ["H", "2d", 0, 0.5, 0.5]], "relaxed_in": "r²SCAN", "before_relaxation": {"source": "a calculated one from the Alexandria database", "space_group": "C2/m", "cell": {"a": 6.474, "b": 11.203, "c": 6.402, "beta": 109.7}, "sites": [["Th", "4i", 0.2411, 0, 0.7565], ["Th", "8j", 0.2446, 0.1721, 0.2484], ["C", "2a", 0, 0, 0], ["C", "4g", 0, 0.3294, 0], ["N", "4h", 0, 0.1646, 0.5], ["H", "2d", 0, 0.5, 0.5]]}}, "values": {"formation_energy_eV_per_atom": -0.893, "energy_above_hull_meV_per_atom": 11, "cohesive_energy_eV_per_atom": 6.76, "band_gap_eV": 0.0, "states_at_fermi_level_per_eV_per_atom": 0.42, "unenhanced_sommerfeld_coefficient_mJ_per_K2_per_mol_of_atoms": 0.98, "density_g_per_cm3": 11.05, "volume_Å3_per_atom": 18.25, "magnetic_order": "none", "formation_energy_with_spin_orbit_eV_per_atom": -0.898, "band_gap_with_spin_orbit_eV": 0.0, "states_at_fermi_level_with_spin_orbit_per_eV_per_atom": 0.41, "dimensions_of_bonding": 3, "is_polar": false, "nearest_neighbours_Å": {"Th–C": 2.54, "Th–N": 2.61, "Th–H": 2.7}, "neighbours": {"Th1": "3 C (1 at 2.55 and 2 at 2.67 Å), 2 N at 2.61 Å, 1 H at 2.72 Å and 12 Th at 3.67 to 3.87 Å [ThC₃N₂H octahedron, uneven bonds]", "Th2": "3 C (1 at 2.54 and 2 at 2.66 Å), 2 N at 2.61 and 2.62 Å, 1 H at 2.70 Å and 12 Th at 3.64 to 3.88 Å [ThC₃N₂H octahedron, uneven bonds]", "C1": "6 Th (2 at 2.55 and 4 at 2.66 Å)", "C2": "6 Th (2 at 2.54, 2 at 2.66 and 2 at 2.67 Å)", "N": "6 Th (4 at 2.61 and 2 at 2.62 Å)", "H": "6 Th (4 at 2.70 and 2 at 2.72 Å)"}, "lowest_mixture_of_other_formulas": [{"formula": "Th2CN", "space_group": "R-3m", "share_of_atoms": 0.667, "formation_energy_eV_per_atom": -1.102, "structure_is_from": "the Materials Project"}, {"formula": "Th2CH2", "space_group": "P-3m1", "share_of_atoms": 0.185, "formation_energy_eV_per_atom": -0.634, "structure_is_from": "Alexandria"}, {"formula": "Th6C5H", "space_group": "C2/m", "share_of_atoms": 0.111, "formation_energy_eV_per_atom": -0.465, "structure_is_from": "Alexandria"}, {"formula": "Th", "share_of_atoms": 0.037}], "energy_above_that_mixture_meV_per_atom": 11}, "notes_on_the_results": {"notes": ["Through its 3 C, 2 N and 1 H, each Th shares edges with 12 Th, and corners with 6 Th (Th–C/N/H–Th 176 to 180°).", "No lower state came from starting with parallel spins."]}, "run_times": {"relaxation_and_ground_state": ["The learned potential PET-MAD, first guess at the structure, which DFT may not use (12 atoms): 11 s on 4 vCPUs (AMD EPYC).", "Our DFT code, r²SCAN single point, 2 runs (12 atoms): 22 s (40 k-points, spin-polarised) and 37 s (180 k-points, light settings) on 4 vCPUs.", "Our DFT code, r²SCAN single point, 3 runs (12 atoms): from 10 s (180 k-points, spin-polarised, light settings) to 58 s (8×8×8 k-mesh) on 16 vCPUs (Intel Xeon), summing to 83 s.", "Our DFT code, r²SCAN relaxation (12 atoms, 192 k-points, 6 steps): 14 s on 16 vCPUs (Intel Xeon).", "Our DFT code, r²SCAN single point with band energies (12 atoms, 6×6×6 k-mesh, bands at 282 k-points): 15 s on 16 vCPUs (AMD EPYC).", "Our DFT code, r²SCAN single point with density of states (12 atoms, 100 k-points, 800-point k-mesh for the density of states): 15 s on 16 vCPUs (Intel Xeon).", "Our DFT code, r²SCAN+SOC single point with density of states (12 atoms, 100 k-points, 800-point k-mesh for the density of states): 53 s on 16 vCPUs (Intel Xeon).", "Together these used 53 vCPU-minutes."]}}